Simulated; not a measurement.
{"material": "amorphous SiO₂/largely crystalline HfO₂ with an oxide layer of 50% B and 50% Ra", "family": "dipole layers between amorphous silica and largely crystalline hafnia", "design": {"dopant": "Ra", "codopant": "B", "share": 50}, "added_cations_1e14_per_cm2": {"B": 3.63, "Ra": 3.63}, "method": "Learned potentials made this structure. NEP89 quenched the two films, and PET-MAD relaxed them, and then, with every mass set to 25 u, melted the middle of the stack at 5000 K, held it at 3200 K for 4.5 ps, cooled it to 1400 K in 9 ps and then to 100 K, and relaxed it. r²SCAN at 500 eV (PAW, Γ point, dipole correction) then relaxed it for up to 12 steps, towards 0.12 eV/Å. Atoms tagged 0 stayed where the potentials put them, and those tagged 2 moved as one body. The undoped stacks' and crystalline oxides' values were calculated beforehand in the DFT code, with the same PAW files. A threshold shift is the vacuum step of a blank, which is the same stack with a layer of HfO₂, less this stack's.", "check_against_measurements": "This method missed its check: for six elements, differences between mean shifts were 0.32 V off, where 0.25 was allowed and predicting no change gives 0.44. That supports a large change's direction, and not its size. The other quantities are unchecked. No measured shift was compared for B. No measured shift was compared for Ra.", "limits": "There is no silicon channel, gate metal or fixed charge, and the layer was put at the interface by hand. The potentials have no explicit long-range electrostatics. PET-MAD's energies favour large dipoles more than r²SCAN's do, so it probably exaggerates differences between layers. The slab's free faces can set its gap. The melt's height is fixed by an assumed volume for each oxide, which the added thickness mostly repeats.", "note": "This is one small glass. Its step scatters from glass to glass by 0.6 to 1.2 V, depending on the layer, so only the mean of many is a prediction. A state's shares are as the DFT code divides it among the atoms, and another division would give other shares.", "zero_of_the_shifts": "The blank only adds HfO₂ to HfO₂, which should shift nothing, yet its vacuum step lies 0.26 ± 0.05 V from that of the stack with no layer, for an unknown cause. So the zero of these shifts is unsure by about that much, and those from the blank were mostly more negative than the measured ones.", "threshold_shift_of_all_cells_V": {"mean": -0.933, "standard_error": 0.08, "cells": 128, "mean_from_the_stack_with_no_layer": -0.669}, "r2SCAN": {"vacuum_step_hafnia_less_silica_eV": -0.505, "slab_gap_eV": 4.129, "highest_filled_state_shares": {"O": 0.92, "Si": 0.0, "Hf": 0.03, "Ra": 0.05, "B": 0.01}, "lowest_empty_state_shares": {"O": 0.67, "Si": 0.11, "Hf": 0.1, "Ra": 0.1, "B": 0.02}, "threshold_shift_V": -1.439, "largest_force_left_eV_per_angstrom": 0.613, "dopants": {"B": {"effective_coordination_number": 2.96, "oxygen_bond_angstrom": 1.378, "share_of_its_oxygens_on_Si": 0.17, "share_of_its_oxygens_on_Hf": 0.75}, "Ra": {"effective_coordination_number": 5.32, "oxygen_bond_angstrom": 2.777, "share_of_its_oxygens_on_Si": 0.37, "share_of_its_oxygens_on_Hf": 0.58}}, "Si_O_Si_bridges": 46, "oxygens_on_one_Si": 4, "O_O_bonds": 0}, "structure_from_the_learned_potentials": {"cell_angstrom": [10.5, 10.5, 30.0], "elements": "O O O O O Si Si O Si Si Si Si O O O O O O Si O O O Si O Si Si O Si Si O O O O O O Si O O O O Si O O O O Si Si Si O O O Si Si Si O O O O O O O Si O O O Si O O Si Si O O Hf Hf O Hf Hf O Hf O O O O O Hf O O O O Hf O O Hf Hf Hf Hf Hf O Hf O O Hf Hf O O O O O O O O Hf O O Hf O Hf O O O O O Hf O O Hf O O O O O Hf O O O O Hf O Hf O O O Hf O Ra B O B O B O O O Ra B O O O O Ra O Ra", "tags": "111000101010110100111100010011000101110011101011010100111101110001110000212121122211121111122121111122212111222222222221211111122122211121121222111111111111111111", "positions_angstrom": [[7.71, 0.53, 10.372], [1.34, 7.806, 10.073], [10.235, 8.586, 12.884], [3.056, 2.138, 5.587], [9.836, 2.84, 7.88], [6.588, 8.017, 8.836], [9.413, 7.933, 11.669], [6.633, 6.939, 7.632], [2.832, 8.228, 9.636], [5.746, 5.693, 7.144], [6.221, 3.547, 11.561], [9.728, 3.36, 6.325], [9.452, 9.138, 10.589], [3.986, 1.47, 13.78], [7.892, 8.933, 8.682], [0.805, 0.482, 12.419], [4.562, 0.267, 6.754], [6.863, 2.815, 7.82], [6.67, 6.706, 11.706], [2.677, 2.159, 11.617], [7.413, 2.542, 12.038], [6.432, 7.26, 10.23], [1.737, 2.535, 6.42], [1.404, 1.349, 7.497], [3.181, 6.99, 7.0], [0.824, 6.268, 10.286], [0.522, 5.616, 8.829], [4.098, 9.515, 7.621], [10.147, 10.186, 13.204], [3.986, 9.303, 13.252], [2.936, 9.624, 8.772], [5.341, 8.984, 8.51], [10.031, 4.957, 6.45], [0.186, 3.043, 12.007], [1.696, 6.51, 6.599], [1.043, 1.845, 11.501], [3.733, 8.167, 10.97], [3.029, 6.779, 13.231], [3.284, 7.019, 8.634], [5.412, 4.876, 8.506], [4.896, 0.113, 13.542], [0.662, 1.498, 9.957], [6.831, 5.066, 11.642], [1.871, 3.975, 7.189], [4.994, 3.463, 12.577], [6.883, 3.196, 6.225], [2.028, 5.467, 13.011], [3.542, 2.761, 12.834], [3.531, 8.483, 6.498], [2.798, 4.051, 13.506], [0.426, 2.668, 5.465], [4.006, 7.854, 12.523], [5.512, 3.273, 8.62], [0.095, 1.511, 8.452], [9.913, 6.509, 11.07], [7.978, 7.452, 12.296], [1.768, 5.476, 11.359], [0.816, 5.622, 14.002], [6.562, 4.777, 6.095], [5.994, 0.357, 12.362], [8.672, 0.321, 12.831], [8.67, 10.047, 9.5], [9.449, 0.382, 8.354], [4.343, 6.039, 6.42], [8.344, 2.953, 5.617], [7.468, 0.897, 11.929], [5.653, 2.961, 10.179], [5.479, 7.163, 12.687], [0.892, 5.282, 7.29], [4.426, 1.811, 6.378], [4.299, 2.592, 7.801], [5.72, 2.302, 5.53], [7.399, 1.863, 24.105], [0.328, 2.879, 20.377], [2.146, 0.72, 24.525], [0.368, 8.102, 20.476], [3.898, 1.87, 24.105], [0.006, 1.848, 15.667], [9.207, 0.159, 19.155], [2.143, 5.973, 24.533], [0.396, 3.123, 22.526], [9.146, 8.413, 24.474], [3.634, 6.525, 19.151], [5.584, 9.502, 20.797], [4.067, 2.874, 20.24], [5.651, 0.719, 24.528], [7.116, 1.586, 15.345], [3.784, 9.35, 18.848], [5.805, 1.716, 20.229], [7.483, 2.935, 20.343], [8.06, 1.858, 18.528], [0.394, 5.648, 22.718], [3.894, 7.123, 24.102], [2.127, 0.283, 19.307], [9.147, 9.781, 22.996], [9.539, 2.509, 17.309], [7.348, 8.156, 20.4], [5.648, 4.212, 20.851], [9.036, 5.569, 19.09], [9.136, 7.017, 20.516], [9.144, 5.971, 24.535], [0.396, 1.866, 24.106], [5.648, 9.784, 23.0], [3.778, 1.356, 18.763], [5.646, 5.975, 24.532], [2.152, 9.524, 20.882], [4.314, 3.968, 18.62], [1.956, 4.541, 20.675], [7.399, 0.398, 22.707], [5.646, 3.162, 24.48], [9.147, 3.158, 24.488], [2.145, 9.787, 22.996], [2.143, 8.414, 24.468], [0.395, 8.374, 22.515], [7.397, 7.12, 24.105], [0.395, 0.401, 22.71], [9.146, 4.53, 23.013], [7.406, 3.121, 22.526], [5.642, 8.416, 24.474], [5.296, 6.058, 17.074], [3.897, 8.375, 22.516], [0.47, 9.374, 18.916], [3.88, 8.039, 20.451], [0.447, 1.444, 18.746], [0.768, 6.247, 19.338], [5.448, 0.115, 18.994], [5.643, 7.002, 20.633], [7.401, 8.37, 22.518], [3.895, 5.648, 22.719], [2.155, 1.894, 20.595], [3.9, 0.401, 22.712], [5.646, 4.536, 23.01], [2.148, 3.161, 24.48], [8.702, 3.991, 16.274], [9.166, 4.277, 20.838], [7.351, 4.356, 18.877], [0.394, 7.122, 24.102], [9.424, 6.104, 17.136], [5.525, 5.636, 19.056], [9.145, 0.715, 24.526], [7.404, 9.618, 18.938], [7.398, 5.647, 22.718], [2.143, 4.534, 23.009], [3.898, 3.123, 22.523], [2.346, 6.017, 16.997], [1.72, 5.854, 20.299], [9.184, 9.474, 20.853], [8.684, 5.397, 16.213], [10.225, 10.131, 14.821], [6.326, 0.624, 15.788], [9.208, 1.661, 20.67], [7.906, 5.926, 15.257], [7.339, 6.866, 18.784], [5.81, 3.605, 16.22], [10.062, 0.556, 15.805], [10.322, 3.872, 18.591], [5.673, 10.211, 14.905], [2.09, 6.952, 21.06], [5.948, 0.396, 17.085], [9.249, 4.221, 13.502], [9.397, 0.265, 16.977], [6.944, 8.006, 16.324]]}, "structure_after_r2SCAN": {"cell_angstrom": [10.5, 10.5, 30.0], "elements": "O O O O O Si Si O Si Si Si Si O O O O O O Si O O O Si O Si Si O Si Si O O O O O O Si O O O O Si O O O O Si Si Si O O O Si Si Si O O O O O O O Si O O O Si O O Si Si O O Hf Hf O Hf Hf O Hf O O O O O Hf O O O O Hf O O Hf Hf Hf Hf Hf O Hf O O Hf Hf O O O O O O O O Hf O O Hf O Hf O O O O O Hf O O Hf O O O O O Hf O O O O Hf O Hf O O O Hf O Ra B O B O B O O O Ra B O O O O Ra O Ra", "tags": "111000101010110100111100010011000101110011101011010100111101110001110000212121122211121111122121111122212111222222222221211111122122211121121222111111111111111111", "positions_angstrom": [[7.633, 0.6, 10.3], [1.298, 7.854, 9.992], [10.097, 8.804, 12.986], [3.056, 2.138, 5.587], [9.836, 2.84, 7.88], [6.588, 8.017, 8.836], [9.37, 8.075, 11.732], [6.633, 6.939, 7.632], [2.813, 8.242, 9.634], [5.746, 5.693, 7.144], [6.113, 3.63, 11.55], [9.728, 3.36, 6.325], [9.424, 9.256, 10.626], [3.751, 1.589, 13.608], [7.892, 8.933, 8.682], [0.526, 0.771, 12.519], [4.562, 0.267, 6.754], [6.863, 2.815, 7.82], [6.62, 6.772, 11.718], [2.44, 2.378, 11.543], [7.261, 2.605, 12.065], [6.38, 7.269, 10.218], [1.737, 2.535, 6.42], [1.404, 1.349, 7.497], [3.181, 6.99, 7.0], [0.765, 6.337, 10.278], [0.522, 5.616, 8.829], [4.098, 9.515, 7.621], [9.902, 10.409, 13.298], [4.06, 9.369, 13.392], [2.936, 9.624, 8.772], [5.341, 8.984, 8.51], [10.031, 4.957, 6.45], [-0.062, 3.28, 11.801], [1.696, 6.51, 6.599], [0.814, 2.038, 11.481], [3.641, 8.3, 11.016], [2.948, 6.914, 13.253], [3.284, 7.019, 8.634], [5.412, 4.876, 8.506], [4.792, 0.334, 13.467], [0.58, 1.502, 9.968], [6.764, 5.127, 11.653], [1.871, 3.975, 7.189], [4.803, 3.623, 12.466], [6.883, 3.196, 6.225], [1.92, 5.631, 13.018], [3.35, 2.919, 12.738], [3.531, 8.483, 6.498], [2.658, 4.194, 13.493], [0.426, 2.668, 5.465], [3.959, 7.963, 12.562], [5.512, 3.273, 8.62], [0.095, 1.511, 8.452], [9.898, 6.665, 11.103], [7.916, 7.556, 12.261], [1.728, 5.593, 11.364], [0.708, 5.823, 14.001], [6.562, 4.777, 6.095], [5.774, 0.453, 12.165], [8.396, 0.369, 12.824], [8.631, 10.09, 9.495], [9.449, 0.382, 8.354], [4.343, 6.039, 6.42], [8.344, 2.953, 5.617], [7.284, 0.973, 11.84], [5.61, 2.97, 10.173], [5.384, 7.195, 12.64], [0.892, 5.282, 7.29], [4.426, 1.811, 6.378], [4.299, 2.592, 7.801], [5.72, 2.302, 5.53], [6.426, 2.538, 23.915], [-0.67, 3.52, 20.162], [1.173, 1.394, 24.334], [-0.592, 8.732, 20.299], [2.926, 2.545, 23.915], [-0.839, 2.335, 15.549], [8.257, 0.769, 19.002], [1.17, 6.648, 24.342], [-0.577, 3.798, 22.336], [8.173, 9.088, 24.284], [2.712, 7.265, 18.904], [4.63, 10.186, 20.607], [3.076, 3.554, 20.036], [4.678, 1.394, 24.338], [6.678, 2.424, 15.665], [2.843, 10.066, 18.67], [4.831, 2.394, 20.05], [6.515, 3.582, 20.142], [7.079, 2.396, 18.409], [-0.579, 6.323, 22.528], [2.921, 7.798, 23.912], [1.167, 0.945, 19.123], [8.174, 10.456, 22.806], [8.426, 3.043, 17.051], [6.375, 8.792, 20.223], [4.683, 4.88, 20.644], [8.078, 6.194, 18.894], [8.18, 7.67, 20.33], [8.171, 6.646, 24.345], [-0.577, 2.541, 23.915], [4.675, 10.459, 22.81], [2.814, 2.034, 18.608], [4.673, 6.65, 24.342], [1.191, 10.19, 20.698], [3.23, 4.676, 18.443], [0.989, 5.189, 20.505], [6.426, 1.073, 22.517], [4.673, 3.836, 24.29], [8.174, 3.833, 24.298], [1.172, 10.462, 22.806], [1.17, 9.089, 24.278], [-0.578, 9.049, 22.325], [6.424, 7.795, 23.914], [-0.578, 1.076, 22.52], [8.173, 5.205, 22.823], [6.433, 3.796, 22.336], [4.67, 9.09, 24.284], [4.442, 6.672, 16.878], [2.924, 9.05, 22.326], [-0.489, 10.004, 18.765], [2.923, 8.721, 20.241], [-0.555, 2.06, 18.549], [-0.207, 6.857, 19.177], [4.499, 0.817, 18.806], [4.667, 7.671, 20.457], [6.428, 9.045, 22.328], [2.922, 6.322, 22.529], [1.162, 2.548, 20.401], [2.927, 1.076, 22.522], [4.673, 5.21, 22.82], [1.175, 3.835, 24.29], [8.053, 4.678, 15.999], [8.19, 4.942, 20.651], [6.409, 4.947, 18.631], [-0.578, 7.797, 23.912], [8.461, 6.825, 16.939], [4.546, 6.284, 18.851], [8.172, 1.389, 24.336], [6.439, 10.225, 18.735], [6.425, 6.322, 22.528], [1.17, 5.208, 22.819], [2.925, 3.798, 22.333], [1.437, 6.316, 16.873], [0.74, 6.492, 20.135], [8.212, 10.122, 20.685], [7.9, 6.056, 15.94], [9.875, 10.527, 14.91], [5.839, 1.384, 15.83], [8.248, 2.313, 20.524], [7.125, 6.504, 14.943], [6.385, 7.46, 18.663], [5.09, 4.596, 15.622], [9.362, 1.007, 15.753], [9.259, 4.445, 18.379], [5.732, 10.894, 14.768], [1.142, 7.595, 20.864], [4.993, 1.147, 16.873], [9.062, 4.404, 13.508], [8.509, 0.716, 16.79], [6.297, 8.625, 16.29]]}, "run_times": ["melt and quench of 2 cells with the learned potential PET-MAD, 64 runs (162 atoms): 3,363 to 5,382 s each on 4 vCPUs (AMD EPYC).", "r²SCAN relaxation, 128 runs (162 atoms): 277 to 1,927 s each on 16 vCPUs (AMD EPYC, Intel Xeon).", "HSE06 single point, 4 runs (162 atoms): 402 to 919 s each on 16 vCPUs (AMD EPYC, Intel Xeon)."]}